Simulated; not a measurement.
{"formula": "Ca2Ir3Ge4", "space_group": "Cmce", "property": "plasma frequency and Fermi velocity", "method": {"name": "r²SCAN", "program": "The DFT code and BoltzTraP2 26.3.1", "known_error": "In our tests on 28 metals, its plasma frequencies missed the measured ones by 13% in the median and were mostly too high, most of all in the magnets Fe and FeSn, at 1.7 and 2.6 times the measured."}, "notes": ["BoltzTraP2 interpolated the bands from 2049 irreducible k-points. The sums over the Fermi surface are at 300 K, without spin–orbit coupling. The plasma frequency is Drude's, unscreened. All electrons are taken to have one mean free path λ, which isn't calculated. Correlations that make electrons heavier are left out."], "structure": {"cell": {"a": 5.674, "b": 15.029, "c": 7.41}, "sites": [["Ca", "8f", 0, 0.1097, 0.4037], ["Ir", "4a", 0, 0, 0], ["Ir", "8e", 0.25, 0.2761, 0.25], ["Ge", "8e", 0.25, 0.4401, 0.25], ["Ge", "8f", 0, 0.185, 0.0275]], "relaxed_in": "r²SCAN", "starting_structure": "a calculated one from the Alexandria database"}, "values": {"plasma_frequency_eV": 2.99, "rms_fermi_velocity_1e5_m_per_s": 3.19, "resistivity_times_mean_free_path_1e-16_ohm_m2": 20.4, "lowest_plasma_frequency_eV": 2.23, "highest_plasma_frequency_eV": 3.34, "resistivity_times_mean_free_path_along_best_axis_1e-16_ohm_m2": 16.8, "resistivity_times_mean_free_path_along_worst_axis_1e-16_ohm_m2": 31.6}, "ground_state": {"method": "r²SCAN", "program": "dft", "energy_above_hull_meV_per_atom": 92, "magnetic_order": "none"}, "notes_on_the_results": {"notes": ["The plasma frequency is 3.34 eV along b, 3.28 along c and 2.23 along a, with a root mean square of 2.99. On their own k-mesh, these sums have 0.59 states per eV and atom at the Fermi level.", "The resistivity times λ is 16.8 × 10⁻¹⁶ Ω m² along c, 17.9 along b and 31.6 along a, with a harmonic mean of 20.4."]}, "run_times": {"this_property": ["r²SCAN single point with band energies, 10 runs (18 atoms, 160 k-points): from 20 s (bands at 302 k-points) to 2.5 min (bands at 320 k-points) on 16 vCPUs, summing to 14 min.", "BoltzTraP2, band interpolation and Boltzmann transport, 5 runs (18 atoms, 8 bands): from 4 s (50 irreducible k-points) to 28 s (2,049 irreducible k-points) on 4 vCPUs (AMD EPYC), summing to 51 s.", "Together these used 3.8 vCPU-hours."]}}